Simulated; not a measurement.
{"formula": "KCdRuCl6", "space_group": "P312", "property": "magnetic ground state among collinear orders", "method": {"name": "r²SCAN+rVV10", "program": "dft", "known_error": "On insulators without a U in our tests, it told rightly whether a magnet has a net moment or is an antiferromagnet in 124 of 135, missed measured ordered moments by 0.4 μB on average, and gave an order to 9 of 22 that really have none. Its competing phases and elements may have used any of our builds. Put on one zero, their energies agreed within 0.13 meV per atom in nine of ten, but about one magnetic run in fifty ended in another state."}, "notes": ["The moments are spins alone, and a site's is that within a sphere whose radius is about 0.4 of its atom's shortest bond. That holds only a third to three quarters of a 4d or 5d ion's spin.", "Without a U, the gap in r²SCAN+rVV10 of a compound with moments on an open d shell can be several times too narrow."], "caution": "Some of these results are doubtful; see the notes after them.", "values": {"magnetic_order": "antiferromagnetic", "kind_of_order_is_decided_in_this_method": true, "net_moment_μB_per_formula_unit": 0.0, "site_moments_μB": {"Ru": [0.73, -0.73]}, "list_of_orders": [{"order": "the ground state's order (spins opposed in 2/3 of the Ru–Ru pairs at 6.52 Å and all at 6.64 Å)", "energy_meV_per_magnetic_atom": -2.0}, {"order": "spins opposed in 2/3 of the Ru–Ru pairs at 6.52 Å and none at 6.64 Å", "energy_meV_per_magnetic_atom": -1.1}, {"order": "spins opposed in none of the Ru–Ru pairs at 6.52 Å and all at 6.64 Å", "energy_meV_per_magnetic_atom": -0.9}, {"order": "parallel spins", "energy_meV_per_magnetic_atom": 0}]}, "structure": {"cell": {"a": 6.523, "c": 6.643}, "sites": [["K", "1a", 0, 0, 0], ["Cd", "1d", "1/3", "2/3", 0.5], ["Ru", "1f", "2/3", "1/3", 0.5], ["Cl", "6l", 0.3751, 0.0302, 0.2952]], "relaxed_in": "r²SCAN+rVV10", "starting_structure": "a calculated one from the Alexandria database"}, "ground_state": {"method": "r²SCAN+rVV10", "program": "dft", "energy_above_hull_meV_per_atom": 36}, "notes_on_the_results": {"notes": ["By their coarse meshes of k-points, the list's energies can be several meV off.", "Spins are opposed in 2/3 of the Ru–Ru pairs at 6.52 Å and in all at 6.64 Å. The spins form alternating (101) layers, 4.3 Å apart. With its spins parallel, the net moment is 1.00 μB per formula unit, which counts the spin outside the spheres too.", "This is the lowest state found from five collinear starts. The list's distances and energies, per Ru, are from rougher runs with fewer k-points, on the structure relaxed from parallel spins. With the full k-points, and relaxed only where that promised a gain, this state lies 2.0 meV per Ru below parallel spins. Relaxing this order promised next to no gain, so its structure is the one to which the parallel start relaxed. The list leaves out the state without moments, which lies at +299.", "The ground state leaves out spin–orbit coupling, which is strong on Ru, and can change or remove the moments, and with them the order and any gap."]}}